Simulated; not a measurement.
{"formula": "BaNbF7", "space_group": "P2_1/m", "property": "electric field gradients and quadrupole couplings", "method": {"name": "r²SCAN", "program": "dft", "known_error": "In our tests on 74 crystals, 83 quadrupole couplings of various elements lay typically 10% from the measured ones, and within 25% four times in five, though small ones can be far off."}, "notes": ["The gradients are for atoms at rest. Vzz is the tensor's principal value of largest size. A coupling is the size of eQVzz/h, for the isotope's tabulated quadrupole moment Q (Stone, IAEA, INDC(NDS)-0833, 2021). A site's number counts its element's sites in the structure's order.", "The remaining notes are on the crystal's structure and ground state.", "The gap of a halide in r²SCAN is typically 25 to 35% too narrow, by our tests."], "caution": "The crystal's structure or ground state is in some doubt; see the notes after the results.", "structure": {"cell": {"a": 4.989, "b": 7.508, "c": 7.003, "beta": 94.12}, "sites": [["Ba", "2e", 0.0343, 0.25, 0.313], ["Nb", "2e", 0.4566, 0.25, 0.7832], ["F", "2e", 0.1582, 0.25, 0.9426], ["F", "2e", 0.5787, 0.25, 0.5182], ["F", "2e", 0.6254, 0.25, 0.0447], ["F", "4f", 0.1967, 0.0797, 0.6466], ["F", "4f", 0.3336, 0.5364, 0.2112]], "relaxed_in": "r²SCAN", "starting_structure": "a guess, made by putting other elements into a known structure and scaling its cell"}, "values": {"sites": {"Ba": {"Vzz_1e21_V_per_m2": 3.37, "asymmetry": 0.77, "isotope": "137Ba", "quadrupole_coupling_size_MHz": 19.2, "highest_NQR_line_MHz": 10.5}, "Nb": {"Vzz_1e21_V_per_m2": -3.41, "asymmetry": 0.26, "Vzz_axis": "towards a neighbouring F", "isotope": "93Nb", "quadrupole_coupling_size_MHz": 26.4, "highest_NQR_line_MHz": 4.38}, "F1": {"Vzz_1e21_V_per_m2": 9.03, "asymmetry": 0.58}, "F2": {"Vzz_1e21_V_per_m2": 8.98, "asymmetry": 0.48}, "F3": {"Vzz_1e21_V_per_m2": 9.99, "asymmetry": 0.06}, "F4": {"Vzz_1e21_V_per_m2": 8.62, "asymmetry": 0.56}, "F5": {"Vzz_1e21_V_per_m2": 8.79, "asymmetry": 0.53}}}, "ground_state": {"method": "r²SCAN", "program": "dft", "energy_above_hull_meV_per_atom": 8, "magnetic_order": "none"}, "notes_on_the_results": {"notes": ["By Löwdin's projections, Nb's d orbitals hold 2.63 electrons, and dxy + dx²−y² − (dxz + dyz)/2 − dz² is −0.01, with z along the axis of Vzz. These counts move charge from anions to cations, so they compare only between sites with like neighbours, and to about 0.03 electron. A positive imbalance makes Vzz more positive, but uneven p orbitals, which aren't counted, often outweigh it.", "The remaining notes are on the crystal's structure and ground state.", "The crystal lies 8 meV per atom above another structure of this formula, one built by analogy with a form of BaTaF₇, in space group Pa-3."]}, "run_times": {"this_property": ["r²SCAN single point with electric field gradients (18 atoms, 160 k-points): 10 s on 16 vCPUs (AMD EPYC).", "r²SCAN single point (18 atoms, 160 k-points): 12 s on 16 vCPUs (AMD EPYC).", "Together these used 5.9 vCPU-minutes."]}}